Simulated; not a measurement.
{"fragment": "H", "formula": "H", "covered_by": "F*, 16 in the cell, or 10.1 a nm²", "face": "PtSi(011)", "about": "Part of a network of reactions for the thermal atomic layer deposition of PtSi on itself. The slab was cut from the crystal at rev-vdW-DF2's lattice (a = 5.657, b = 3.626, c = 5.967 Å), and is 8.2 Å thick, with its lowest 50% of atoms held and Si outermost. In rev-vdW-DF2 it had the lowest surface energy of 37 endings of 9 low-index faces that aren't polar, each in its smallest cell, at chemical potentials midway between those of the film's equilibria with its two neighbouring solids. In rev-vdW-DF2's tests of this slab with Cl, CO and an adatom, a finer k-mesh than the energies' moved an energy of adsorption by up to 0.02 eV (1.4%), and more held layers by 0.11 eV (9.7%), where the percentages are of those energies' mean size.", "method": "Plane-wave PAW DFT in our DFT code. rev-vdW-DF2 made the structures and vibrations, from starts that learned potentials proposed, and r²SCAN+rVV10, optB88-vdW and RPBE are single points on those structures. optB88-vdW is close kin to rev-vdW-DF2, so their agreement shows little. RPBE has no dispersion, so it binds large fragments too weakly, to the slab and to each other. A star marks what is adsorbed. Energies are electronic, with no zero-point energy unless they say so. PET-MAD ran with D3 dispersion. The slab is Pt48Si48, with its lowest 48 atoms held, in a cell of 1.58 nm² by 22.5 Å, with a dipole correction. Its k-mesh is 2×2 shifted for structures and 2×2 shifted for energies, which are extrapolated from a Gaussian smearing of 0.2 eV. Each energy had a search for lower electronic states. rev-vdW-DF2's also tested for a magnet, and the other methods have spin only where it found one. In a bond or a structure the slab's atoms are marked (s) and the layer's (l), and z is from the slab's highest atom under the layer alone. Atoms count as bonded within 1.22 times the sum of their covalent radii plus 0.1 Å, and hollows of different stacking aren't told apart. Wavenumbers are with the slab held still, so by the reduced mass the stretch of a bond to one of its atoms is too low, by up to about half where that atom is much the lighter. The layer is held still too, so the stretch of a heavy atom's bond to one of its light atoms can be several times too low. The layer's copies are spectators, and whatever the equation names is added to them. Every structure has that same count, which stay whole on the slab but are arranged anew, and its energy is taken against the layer alone, as its own search arranged it, which needn't be the lowest way. What is added can squeeze the spectators into the rest of a small cell, which can cost more than on a wide face at this coverage. Only a metal atom that is added, bare or in a complex, may bond to spectators, and not if one of its ligands is their like. Any other bond to one counts as another species, and so as another step. Whether such a layer would form, or last at a process's temperature, isn't tested here.", "the_layer_alone_in_rev-vdW-DF2": {"copies_by_their_bonds": {"F to 1 Si": 16}, "it_rebuilds_the_face": "It moves atoms of the slab by up to about 1.5 Å."}, "known_errors": ["Against 9 binding energies of H, O and small molecules on Ru, Rh and Ir, derived from measurements, the mean absolute error was 0.33 eV (29% of the mean size) in rev-vdW-DF2, 0.49 (43%) in r²SCAN+rVV10, 0.33 (29%) in optB88-vdW and 0.29 (25%) in RPBE. In rev-vdW-DF2, all of them were too strong. RPBE's error is mostly that of NH₃ and two alkanes, which it binds too weakly or not at all. In rev-vdW-DF2, 7 differences between them of over 0.2 eV (0.61 on average) were 25% off, and 100% had the right sign. So rev-vdW-DF2 missed our pass mark (0.2 eV and 25%, with differences under 50% off and 85% right in sign). Trends between faces are barely tested. No measured case had a halogen, a precursor or a large ligand, or was on Mo or a compound.", "That check is of clean faces. Among spectators only two values were checked, water's binding among O on Ru and CO's barrier to burning among O on Rh (with 0.44 of a layer, against the measured 0.5), and the mean absolute error was 0.18 eV (20% of the mean size) in rev-vdW-DF2, 0.33 (37%) in r²SCAN+rVV10, 0.18 (21%) in optB88-vdW and 0.27 (30%) in RPBE. These are too few for a pass.", "A lower arrangement may exist. A fragment that is no step's reactant has seldom had such a start.", "Of 161 random states and tops on covered faces, a search twice as long from another seed found one lower by over 0.1 eV for 29 (18%), by 1.12 eV at most, and only a higher one for 25. It found one for 1 of the 2 that had none.", "In 14 random cases with no spin in the narrower cells, VASP's r²SCAN+rVV10 gave the saddles' heights over their two ends within 0.008 eV of this program's on average (1.0% of their mean size), and 0.04 eV at worst."], "search": "The learned potential PET-MAD relaxed 116 starts, and then 64 changes to the lowest. Some were set aside, as one of the slab's atoms left its site (28 starts); a spectator rose out of contact with the slab (4 starts). Another learned potential relaxed the lowest again. DFT relaxed 3 of the proposed structures.", "reaction": "0.5 H2(g) → H*", "its_energy_eV": {"covered": {"r²SCAN+rVV10": -0.3, "optB88-vdW": -0.13, "RPBE": -0.01, "signs": "too near zero to tell"}, "clean": {"rev-vdW-DF2": -0.64, "r²SCAN+rVV10": -0.82, "optB88-vdW": -0.64, "RPBE": -0.59}}, "rise_from_the_clean_face_eV": {"r²SCAN+rVV10": 0.52, "optB88-vdW": 0.5, "RPBE": 0.58, "signs": "agree"}, "in_rev-vdW-DF2": {"bonded": "H to 1 Pt", "bonded_on_the_clean_face": "H to 1 Si", "bonds_to_the_slab_Å": {"H1–Pt(s)": [1.59]}, "bader_charge_e": 0.02, "work_function_eV": {"the_layer_alone": 6.61, "with_it": 6.59}, "wavenumbers_cm-1": "392 538 2134", "to_the_nearest_spectators_Å": ["H1–F(l) 2.51", "H1–F(l) 2.73", "H1–F(l) 2.82"], "structure_Å": "H1 0.00 0.00 -0.62; Pt(s) 0.20 0.50 -2.11; F(l) 0.08 -2.01 0.89; F(l) 2.03 1.36 0.60; F(l) -2.30 -0.62 0.89"}, "notes_on_the_results": {"doubts": ["H*, with the layer, moves an atom of the slab by about 2.04 Å, so it doesn't simply lie on the face as that was cut."]}, "run_times": ["a search for a fragment's layers with the learned potential PET-MAD (120 atoms): 4,439 s on 16 vCPUs (AMD EPYC).", "anneals by molecular dynamics, and relaxations with a learned potential, and not DFT (112 atoms): 102 s on one shared H100.", "relaxations with a learned potential, and not DFT, 2 runs (112 to 113 atoms): 2 s each on one shared H100.", "rev-vdW-DF2 relaxation of a slab in our DFT code, 8 runs (112 to 113 atoms): 78 to 275 s each on 16 vCPUs (AMD EPYC, Intel Xeon).", "rev-vdW-DF2 single point on a slab in our DFT code, with a search for lower electronic states, 6 runs (112 to 113 atoms): 32 to 429 s each on 16 vCPUs (AMD EPYC, Intel Xeon).", "a search for a fragment's poses with the learned potential PET-MAD (97 atoms): 71 s on 16 vCPUs (AMD EPYC).", "a search for a fragment's poses among spectators with the learned potential PET-MAD (113 atoms): 1,132 s on 16 vCPUs (Intel Xeon).", "r²SCAN+rVV10 single point on a slab in our DFT code, with a search for lower electronic states, 3 runs (112 to 113 atoms): 152 to 302 s each on 16 vCPUs (AMD EPYC, Intel Xeon).", "optB88-vdW single point on a slab in our DFT code, with a search for lower electronic states, 3 runs (112 to 113 atoms): 41 to 112 s each on 16 vCPUs (AMD EPYC, Intel Xeon).", "RPBE single point on a slab in our DFT code, with a search for lower electronic states, 3 runs (112 to 113 atoms): 60 to 110 s each on 16 vCPUs (Intel Xeon).", "rev-vdW-DF2 force constants of an adsorbate by finite differences in our DFT code (113 atoms): 214 s on 16 vCPUs (Intel Xeon)."]}